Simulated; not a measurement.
{"formula": "Sr2In2O5", "space_group": "Ima2", "property": "surface energy and band edges", "of": {"face": "(1 0 0)", "terminations": ["InO, with O at 1.77 Å beneath it as cut", "O, with Sr at 0.50 Å beneath it as cut"]}, "method": {"name": "r²SCAN on a slab", "program": "dft"}, "notes": ["The cut breaks 5.6 In–O (2.03 Å) and 5.6 Sr–O (2.52 Å) bonds per nm², for the two new faces together.", "The slab's two sides differ, so its energy and stress are their means, and any pair of numbers is in the order of the terminations.", "The slab is bare and stoichiometric. A learned potential (PET-OMat) chose its cut.", "The remaining notes are on the crystal's structure and ground state.", "The gap of an oxide of Zn, Cd, In or tetravalent Sn in r²SCAN is often half the real one."], "caution": "Some of these results are doubtful; see the notes after them.", "values": {"mean_surface_energy_J_per_m2": null, "ionisation_energy_eV": null, "electron_affinity_eV": null}, "structure": {"cell": {"a": 15.86, "b": 6.066, "c": 5.836}, "sites": [["Sr", "8c", 0.107, 0.0251, 0], ["In", "4a", 0, 0, 0.4864], ["In", "4b", 0.25, 0.5634, 0.028], ["O", "4b", 0.25, 0.6177, 0.3858], ["O", "8c", 0.0162, 0.7441, 0.2403], ["O", "8c", 0.1385, 0.0781, 0.4435]], "relaxed_in": "r²SCAN", "starting_structure": "a measured one from the Crystallography Open Database", "slab": {"atoms": 54, "thickness_A": 23.8, "surface_cell": {"a": 5.84, "b": 6.07, "gamma": 90.0}}}, "ground_state": {"method": "r²SCAN", "program": "dft", "energy_above_hull_meV_per_atom": 47, "magnetic_order": "none"}, "notes_on_the_results": {"notes": ["As cut, the slab has an electric field inside, from a polar cut or from charge that passes between its sides, and it wasn't relaxed. Another termination of this face needn't have one. Such a field tilts a slab's levels, and makes its energy depend on its thickness. So its figures are unreliable, and none is given as a value."], "on_the_method": {"known_error": "None applies, since it gives no value."}}, "run_times": {"this_property": ["The learned potential PET-OMat, screening and relaxations of candidate slabs, 4 runs (at most 128 atoms): from 1.8 min (1 face) to 5.6 min (12 faces) on 16 vCPUs, summing to 12 min.", "r²SCAN relaxation in a fixed cell, 6 runs (cell with vacuum): from 4.7 min (72 atoms, 6 k-points, 7 steps) to 26 min (108 atoms, 6 k-points, 7 steps) on 16 vCPUs (AMD EPYC), summing to 80 min.", "r²SCAN single point, 21 runs: from 28 s (36 atoms, 30 k-points) to 9.8 min (108 atoms, 8 k-points, cell with vacuum) on 16 vCPUs, summing to 54 min.", "r²SCAN single point, 3 runs (18 atoms): from 10 s (4×4×4 k-mesh) to 23 s (60 k-points) on 4 vCPUs (AMD EPYC), summing to 45 s.", "r²SCAN single point (108 atoms, 35 k-points, cell with vacuum): 10 min on 32 vCPUs (AMD EPYC).", "r²SCAN single point with band energies, 3 runs (108 atoms, cell with vacuum): from 18 min (8 k-points, bands at 18 k-points) to 23 min (12 k-points, bands at 17 k-points) on 16 vCPUs (AMD EPYC), summing to 61 min.", "r²SCAN single point with band energies, 2 runs (18 atoms, bands at 1 k-point): 10 s (32 k-points) and 13 s (64 k-points) on 4 vCPUs (AMD EPYC).", "HSE06 single point, 3 runs: from 1.9 min (18 atoms, 64 k-points) to 23 min (72 atoms, 3 k-points, cell with vacuum) on 16 vCPUs, summing to 45 min.", "HSE06 single point (72 atoms, 4 k-points, cell with vacuum): 32 min on 32 vCPUs (AMD EPYC).", "Together these used 90 vCPU-hours.", "These runs were for 6 cuts of its faces together."]}}